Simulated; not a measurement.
{"formula": "MnFe2AuN", "space_group": "P4/mmm", "property": "surface energy and work function", "of": {"face": "(1 0 0)", "terminations": ["FeAu, with MnFeN at 1.92 Å beneath it as cut", "MnFeN, with FeAu at 1.93 Å beneath it as cut"]}, "method": {"name": "r²SCAN on a slab", "program": "dft", "known_error": "In our r²SCAN tests on four faces of Fe and Ni, work functions were 0.25 to 1.0 eV too low, and Fe's mean surface energy matched measurement; other magnets' are untested."}, "notes": ["The slab was started in the crystal's magnetic order, and no other was tried at the face.", "The surface stress is rough: in our test on one face of a metal, it went from 0.8 to 1.9 N/m with the mesh and the thickness.", "The moments are sizes, for each element's outermost atoms, however deep those lie. Each is within a sphere whose radius is about 0.4 of its atom's shortest bond, so a change in that bond at the face changes the value by that alone.", "The slab's two sides differ, so its energy and stress are their means, and any pair of numbers is in the order of the terminations.", "The slab is bare and stoichiometric. A learned potential (PET-OMat) chose its cut and starting positions, from which r²SCAN relaxed it, with its middle held. A reconstruction may have been missed, and no other thickness was tried.", "The values leave out spin–orbit coupling.", "The remaining notes are on the crystal's structure and ground state.", "r²SCAN can give a metal moments that are too large, or that the real one lacks, and can choose the wrong order."], "structure": {"cell": {"a": 3.85, "c": 4.076}, "sites": [["Mn", "1a", 0, 0, 0], ["Fe", "2e", 0, 0.5, 0.5], ["Au", "1c", 0.5, 0.5, 0], ["N", "1b", 0, 0, 0.5]], "relaxed_in": "r²SCAN", "starting_structure": "a calculated one from the Open Quantum Materials Database", "slab": {"atoms": 15, "thickness_A": 11.6, "surface_cell": {"a": 3.85, "b": 4.08, "gamma": 90.0}}}, "values": {"mean_surface_energy_J_per_m2": 1.62, "work_function_eV": [4.65, 4.0], "mean_tensile_surface_stress_averaged_over_directions_N_per_m": 2.4, "outer_atoms_move_out_from_slab_middle_A": [{"Fe": 0.07, "Au": 0.03}, {"Mn": 0.06, "Fe": -0.2, "N": 0.07}], "moment_within_spheres_of_topmost_atoms_μB": [{"Fe": 3.11, "Mn": 3.32}, {"Fe": 2.72, "Mn": 3.54}], "their_moment_within_spheres_in_the_crystal_μB": [{"Fe": 2.57, "Mn": 3.26}, {"Fe": 2.57, "Mn": 3.26}]}, "ground_state": {"method": "r²SCAN", "program": "dft", "energy_above_hull_meV_per_atom": 34, "magnetic_order": "ferromagnetic"}, "notes_on_the_results": {"notes": ["The cut breaks 12.7 Fe–Au (2.80 Å), 12.7 Fe–Fe (2.72 Å), 12.7 Mn–Au (2.72 Å), 12.7 Mn–Fe (2.80 Å) and 6.4 Fe–N (1.93 Å) bonds per nm², for the two new faces together."]}, "run_times": {"this_property": ["The learned potential PET-OMat, first guess at the structure, which DFT may not use (5 atoms): 9 s on 4 vCPUs (AMD EPYC).", "The learned potential PET-OMat, screening and relaxations of candidate slabs, 3 runs (at most 96 atoms): from 20 s (1 face) to 1.7 min (12 faces) on 16 vCPUs, summing to 2.8 min.", "r²SCAN relaxation in a fixed cell, 5 runs (spin-polarised, cell with vacuum): from 29 s (15 atoms, 90 k-points, 5 steps) to 4.3 min (40 atoms, 35 k-points, 12 steps) on 16 vCPUs (AMD EPYC), summing to 10 min.", "r²SCAN single point, 10 runs (spin-polarised): from 14 s (5 atoms, 3,600 k-points) to 6.5 min (40 atoms, 75 k-points, cell with vacuum) on 16 vCPUs, summing to 14 min.", "Together these used 7.1 vCPU-hours.", "These runs were for 5 cuts of its faces together."]}}